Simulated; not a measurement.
{"formula": "Sc2Co3Ir", "space_group": "P6_3/mmc", "property": "magnetic ground state among collinear orders", "method": {"name": "r²SCAN", "program": "dft", "known_error": "On metals of V to Ni other than oxides and halides in our tests, it told rightly whether a magnet has a net moment or is an antiferromagnet in 82 of 96, made strong magnets' net moments 14% too large on average, and gave moments to 13 of 22 that have no magnetic order. Its competing phases and elements may have used any of our builds. Put on one zero, their energies agreed within 0.13 meV per atom in nine of ten, but about one magnetic run in fifty ended in another state."}, "notes": ["The moments are spins alone, and a site's is that within a sphere whose radius is about 0.4 of its atom's shortest bond.", "The values with spin–orbit coupling rest on a further run, with no atom moved and the spins started along c. All the others leave it out.", "r²SCAN puts the magnetic metals Cr, Fe and Co too low in energy beside many of their compounds, so one that has been made can seem unstable, most of all where that element is among its competing phases.", "Plain r²SCAN's moments in the antiferromagnetic metals that we tested were about right where the measured ones are large, but 1 to 2 μB too high where those are about 2 μB or less. Plain r²SCAN also gives moments, small or large, to many metals that have no magnetic order."], "caution": "Some of these results are doubtful; see the notes after them.", "structure": {"cell": {"a": 4.823, "c": 8.557}, "sites": [["Sc", "4f", "1/3", "2/3", 0.0707], ["Co", "6h", 0.8291, 0.6582, 0.25], ["Ir", "2a", 0, 0, 0]], "relaxed_in": "r²SCAN", "starting_structure": "a calculated one from the Alexandria database"}, "values": {"magnetic_order": "antiferromagnetic", "kind_of_order_is_decided_in_this_method": true, "net_moment_μB_per_formula_unit": 0.0, "site_moments_μB": {"Sc": [0.17, -0.17], "Co": [1.61, -1.61]}, "with_spin_orbit": {"sizes_of_spin_moments_μB": {"Sc": 0.17, "Co": 1.6}}, "without_it_on_the_same_k_points": {"sizes_of_spin_moments_μB": {"Sc": 0.17, "Co": 1.61}}, "list_of_orders": [{"order": "the ground state's order (spins opposed in none of the Co–Co pairs at 2.36 Å, none at 2.46 Å and all at 4.54 Å)", "energy_meV_per_magnetic_atom": -11.5}, {"order": "spins opposed in none of the Co–Co pairs at 2.36 Å, none at 2.46 Å and half at 4.54 Å", "energy_meV_per_magnetic_atom": -0.1}, {"order": "parallel spins", "energy_meV_per_magnetic_atom": 0}, {"order": "spins opposed in none of the Co–Co pairs at 2.36 Å, 2/3 at 2.46 Å and 1/3 at 4.54 Å", "energy_meV_per_magnetic_atom": 63}]}, "ground_state": {"method": "r²SCAN", "program": "dft", "energy_above_hull_meV_per_atom": 26}, "notes_on_the_results": {"notes": ["By their coarse meshes of k-points, the list's energies can be several meV off.", "Spins are parallel out to 4.18 Å, and opposed in all of the Co–Co pairs at 4.51 Å and in none at 4.82 Å. The spins form alternating (001) layers, 4.3 Å apart.", "This is the lowest state found from 14 collinear starts. The list's distances and energies, per Co, are from rougher runs with fewer k-points, on the structure relaxed from parallel spins. With the two compared states relaxed and with the full k-points, this state lies 14.0 meV per Co below parallel spins. The list leaves out further states, from +65 up."]}}